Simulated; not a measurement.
{"formula": "Ba5Mg4Ga", "space_group": "P4/mmm", "property": "optical response and colour of a metal", "method": {"name": "r²SCAN", "program": "dft", "known_error": "In our tests on 21 metals, its reflectance near 633 nm missed the measured one by 4 percentage points in the median, but by 19 to 28 in copper, TiN and AuAl₂, and in an earlier test by 38 in VN."}, "notes": ["The spectrum is that of independent particles, without local fields or spin–orbit coupling. The free electrons' damping isn't calculated, but taken as 0.1 eV. The transitions between bands are smeared by 0.1 eV, and their lifetimes, which would smooth peaks and dips, are left out.", "A reflectance is a flat surface's at normal incidence, and the colour is that of its mirror reflection in daylight. They and ε are means over polarisations. The film is free-standing and has that mean ε, and the sunlight is AM1.5G. The sphere is far smaller than the wavelength, and a value for a range is a mean over photon energy. The dip is the lowest clear local minimum from 390 to 750 nm, and its place is only rough.", "The lowest plasmon is taken as the first energy at which ε₁ rises through zero with an ε₂ under 2, or under 5 if that zero is sharp. The strongest peak of energy loss can lie far higher. Over 8 eV ε₁ often grazes zero, so the plasmon can be many eV wide, and another zero could have counted. Its energy hasn't been tested against measurement."], "structure": {"cell": {"a": 4.266, "c": 22.021}, "sites": [["Ba", "1a", 0, 0, 0], ["Ba", "2g", 0, 0, 0.2055], ["Ba", "2g", 0, 0, 0.4138], ["Mg", "2h", 0.5, 0.5, 0.1021], ["Mg", "2h", 0.5, 0.5, 0.3081], ["Ga", "1d", 0.5, 0.5, 0.5]], "relaxed_in": "r²SCAN", "starting_structure": "a calculated one from the Alexandria database"}, "values": {"unscreened_plasma_energy_of_free_electrons_eV": 3.16, "least_unscreened_plasma_energy_over_polarisations_eV": 2.27, "polarisation_of_plasmon_and_onset": "across c", "lowest_plasmon_eV": 8.54, "interband_onset_eV": null, "reflectance_percent": {"450 nm": 52, "550 nm": 56, "633 nm": 52, "650 nm": 51}, "permittivity_at_633_nm": {"ε1": -3.2, "ε2": 13}, "dip_in_reflectance": {"wavelength_nm": 700, "reflectance_percent": 49}, "interband_ε2": {"0.5 eV": 62, "0.75 eV": 39, "1 eV": 21, "1.25 eV": 12, "1.5 eV": 11, "2 eV": 13, "3 eV": 7.0, "5 eV": 2.1}, "plasmonic_quality_−ε1/ε2_at_633_nm": 0.24, "colour_CIELAB": {"L*": 79, "a*": -3, "b*": 3, "C*": 4}, "sunlight_absorbed_by_an_opaque_piece_percent": 40, "daylight_through_a_10_nm_film_percent": 36, "width_of_hyperbolic_range_eV": 0.0, "absorption_of_a_small_sphere_in_water_um2_per_um3": {"400 to 700 nm": 29, "700 to 1350 nm": 9.8}, "mean_interband_ε2_from_800_to_2500_nm": 26}, "ground_state": {"method": "r²SCAN", "program": "dft", "energy_above_hull_meV_per_atom": 50, "magnetic_order": "none"}, "notes_on_the_results": {"notes": ["The free electrons' plasma energy is 3.16 eV (3.5 across c and 2.3 along c). The plasmon is given for light polarised across c, where the crystal conducts best. With the transitions between bands, the lowest plasmon lies at 8.54 eV, where that polarisation's ε₁ rises through zero and ε₂, with the free electrons' part, is 0.35.", "For light polarised across c, the ε₂ of the transitions between bands is already over 1 at 0.3 eV, the lowest energy that is looked at, so no onset is given. A clear window, in which it stays under 1 just above the plasmon, is looked for only where the plasmon lies under 5 eV.", "At 633 nm, depending on the polarisation, it reflects 51% across c and 55% along c, a contrast of 4 points.", "The absorption of a small sphere of it in water has no strong, clear peak between 0.5 and 5 eV, but rises to 166 μm² per μm³ by 5 eV. The sphere's plasmon needs ε₁ near −3.5 and a small ε₂."]}, "run_times": {"this_property": ["r²SCAN single point with independent-particle optics (10 atoms, 144 k-points, 36-point k-mesh for the optics, 185 bands, k·p interpolation between the k-points): 44 s on 4 vCPUs (AMD EPYC)."]}}